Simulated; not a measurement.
{"formula": "C22H26O6S", "space_group": "Amm2", "property": "electric field gradients and quadrupole couplings", "method": {"name": "r²SCAN+rVV10", "program": "dft", "known_error": "In our tests on 74 crystals, 83 quadrupole couplings of various elements lay typically 10% from the measured ones, and within 25% four times in five, though small ones can be far off."}, "notes": ["The gradients are for atoms at rest. Vzz is the tensor's principal value of largest size. A coupling is the size of eQVzz/h, for the isotope's tabulated quadrupole moment Q (Stone, IAEA, INDC(NDS)-0833, 2021). A site's number counts its element's sites in the structure's order.", "Our tests had no ²H. Where water or a CH₃, NH₃ or NH₄ group turns, a measured coupling is an average, and can be far smaller.", "The remaining notes are on the crystal's structure and ground state.", "In a crystal of molecules, the gap in r²SCAN+rVV10 was typically 35 to 45% narrower than by G₀W₀ in our tests."], "caution": "Some of these results are doubtful; see the notes after them.", "structure": {"cell": {"a": 20.183, "b": 10.602, "c": 4.952}, "sites": [["C", "4c", 0.069, 0, -0.0256], ["C", "4c", 0.1764, 0, 0.3227], ["C", "4c", 0.2316, 0, 0.5], ["C", "4c", 0.2805, 0, 0.6408], ["C", "4c", 0.3413, 0, 0.8011], ["C", "8f", 0.0951, 0.1146, 0.0605], ["C", "8f", 0.1491, 0.1143, 0.2328], ["C", "8f", 0.3451, 0.1183, 0.9771], ["H", "4c", 0.4358, 0, 0.708], ["H", "8f", 0.0727, 0.2025, -0.0041], ["H", "8f", 0.1707, 0.2024, 0.3004], ["H", "8f", 0.3034, 0.1214, 0.1171], ["H", "8f", 0.3444, 0.2029, 0.8519], ["H", "8f", 0.3906, 0.1151, 0.0966], ["H", "8f", 0.4629, 0.1932, 0.6237], ["O", "4c", 0.3946, 0, 0.6071], ["O", "4d", 0, 0.1182, 0.6094], ["O", "4e", 0.5, 0.1738, 0.7394], ["S", "2a", 0, 0, 0.7547]], "relaxed_in": "r²SCAN+rVV10", "starting_structure": "a measured one from the Crystallography Open Database"}, "values": {"sites": {"C1": {"Vzz_1e21_V_per_m2": -2.17, "asymmetry": 0.36}, "C2": {"Vzz_1e21_V_per_m2": 2.35, "asymmetry": 0.81}, "C3": {"Vzz_1e21_V_per_m2": -2.06, "asymmetry": 0.3}, "C4": {"Vzz_1e21_V_per_m2": -2.39, "asymmetry": 0.0}, "C5": {"Vzz_1e21_V_per_m2": 3.11, "asymmetry": 0.49}, "C6": {"Vzz_1e21_V_per_m2": 3.35, "asymmetry": 0.2}, "C7": {"Vzz_1e21_V_per_m2": 2.72, "asymmetry": 0.18}, "C8": {"Vzz_1e21_V_per_m2": 0.91, "asymmetry": 0.22}, "H1": {"Vzz_1e21_V_per_m2": 4.01, "asymmetry": 0.14, "isotope": "2H", "quadrupole_coupling_size_MHz": 0.277, "highest_NQR_line_MHz": 0.218}, "H2": {"Vzz_1e21_V_per_m2": 2.76, "asymmetry": 0.06, "isotope": "2H", "quadrupole_coupling_size_MHz": 0.191, "highest_NQR_line_MHz": 0.146}, "H3": {"Vzz_1e21_V_per_m2": 2.86, "asymmetry": 0.06, "isotope": "2H", "quadrupole_coupling_size_MHz": 0.197, "highest_NQR_line_MHz": 0.151}, "H4": {"Vzz_1e21_V_per_m2": 2.79, "asymmetry": 0.05, "isotope": "2H", "quadrupole_coupling_size_MHz": 0.193, "highest_NQR_line_MHz": 0.147}, "H5": {"Vzz_1e21_V_per_m2": 2.82, "asymmetry": 0.02, "isotope": "2H", "quadrupole_coupling_size_MHz": 0.195, "highest_NQR_line_MHz": 0.147}, "H6": {"Vzz_1e21_V_per_m2": 2.76, "asymmetry": 0.06, "isotope": "2H", "quadrupole_coupling_size_MHz": 0.19, "highest_NQR_line_MHz": 0.146}, "H7": {"Vzz_1e21_V_per_m2": 4.29, "asymmetry": 0.11, "isotope": "2H", "quadrupole_coupling_size_MHz": 0.297, "highest_NQR_line_MHz": 0.231}, "O1": {"Vzz_1e21_V_per_m2": -17.5, "asymmetry": 0.88, "Vzz_axis": "along b", "isotope": "17O", "quadrupole_coupling_size_MHz": 10.9, "highest_NQR_line_MHz": 2.93}, "O2": {"Vzz_1e21_V_per_m2": 12.0, "asymmetry": 0.19, "Vzz_axis": "towards a neighbouring S", "isotope": "17O", "quadrupole_coupling_size_MHz": 7.43, "highest_NQR_line_MHz": 2.21}, "O3": {"Vzz_1e21_V_per_m2": -15.5, "asymmetry": 0.79, "Vzz_axis": "at 90° to the line to its nearest atom, an H", "isotope": "17O", "quadrupole_coupling_size_MHz": 9.57, "highest_NQR_line_MHz": 2.62}, "S": {"Vzz_1e21_V_per_m2": -0.86, "asymmetry": 0.85, "isotope": "33S", "quadrupole_coupling_size_MHz": 1.45, "highest_NQR_line_MHz": 0.806}}}, "ground_state": {"method": "r²SCAN+rVV10", "program": "dft", "energy_above_hull_meV_per_atom": 238, "magnetic_order": "none"}, "notes_on_the_results": {"notes": ["By Löwdin's projections, O1's p orbital along the axis of Vzz holds 1.92 electrons, and the two across it 1.49 each on average; O2's p orbital along the axis of Vzz holds 1.45 electrons, and the two across it 1.76 each on average; O3's p orbital along the axis of Vzz holds 1.94 electrons, and the two across it 1.56 each on average. These counts move charge from anions to cations, so they compare only between sites with like neighbours, and to about 0.03 electron. In our tests such counts followed large changes of a gradient, but not always those of about 10%.", "Where the asymmetry is near 1, Vzz's sign and axis say little.", "The remaining notes are on the crystal's structure and ground state.", "The crystal's relaxation moved far from the starting structure."]}, "run_times": {"this_property": ["r²SCAN+rVV10 single point with electric field gradients (55 atoms, 96 k-points): 22 s on 16 vCPUs (AMD EPYC).", "r²SCAN+rVV10 single point (55 atoms, 96 k-points): 37 s on 16 vCPUs (AMD EPYC).", "Together these used 16 vCPU-minutes."]}}